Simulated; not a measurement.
{"formula": "La2MgCu3", "space_group": "P-3m1", "property": "optical response and colour of a metal", "method": {"name": "r²SCAN", "program": "dft", "known_error": "In our tests on 21 metals, its reflectance near 633 nm missed the measured one by 4 percentage points in the median, but by 19 to 28 in copper, TiN and AuAl₂, and in an earlier test by 38 in VN."}, "notes": ["The spectrum is that of independent particles, without local fields or spin–orbit coupling. The free electrons' damping isn't calculated, but taken as 0.1 eV. The transitions between bands are smeared by 0.1 eV, and their lifetimes, which would smooth peaks and dips, are left out.", "A reflectance is a flat surface's at normal incidence, and the colour is that of its mirror reflection in daylight. They and ε are means over polarisations. The film is free-standing and has that mean ε, and the sunlight is AM1.5G. The sphere is far smaller than the wavelength, and a value for a range is a mean over photon energy.", "r²SCAN puts the filled d bands of Cu too high, so any transitions from them begin too low, in a true metal by some tenths of an eV. r²SCAN misplaces the f levels of La, so the transitions from or to them are unreliable.", "The lowest plasmon is taken as the first energy at which ε₁ rises through zero with an ε₂ under 2, or under 5 if that zero is sharp. The strongest peak of energy loss can lie far higher. Over 8 eV ε₁ often grazes zero, so the plasmon can be many eV wide, and another zero could have counted. Its energy hasn't been tested against measurement."], "caution": "The crystal's structure or ground state is in some doubt; see the notes after the results.", "values": {"unscreened_plasma_energy_of_free_electrons_eV": 2.95, "least_unscreened_plasma_energy_over_polarisations_eV": 2.66, "polarisation_of_plasmon_and_onset": "along c", "lowest_plasmon_eV": 11.58, "interband_onset_eV": null, "reflectance_percent": {"450 nm": 47, "550 nm": 58, "633 nm": 59, "650 nm": 58}, "permittivity_at_633_nm": {"ε1": -5.0, "ε2": 18}, "interband_ε2": {"0.5 eV": 84, "0.75 eV": 55, "1 eV": 34, "1.25 eV": 22, "1.5 eV": 21, "2 eV": 17, "3 eV": 9.4, "5 eV": 6.8}, "plasmonic_quality_−ε1/ε2_at_633_nm": 0.28, "colour_CIELAB": {"L*": 81, "a*": -3, "b*": 9, "C*": 9}, "sunlight_absorbed_by_an_opaque_piece_percent": 39, "daylight_through_a_10_nm_film_percent": 29, "width_of_hyperbolic_range_eV": 0.0, "absorption_of_a_small_sphere_in_water_um2_per_um3": {"400 to 700 nm": 22, "700 to 1350 nm": 5.9}, "mean_interband_ε2_from_800_to_2500_nm": 40}, "structure": {"cell": {"a": 4.958, "c": 12.211}, "sites": [["La", "1a", 0, 0, 0], ["La", "1b", 0, 0, 0.5], ["La", "2d", "1/3", "2/3", 0.1835], ["Mg", "2d", "1/3", "2/3", 0.6577], ["Cu", "2c", 0, 0, 0.2501], ["Cu", "2d", "1/3", "2/3", 0.4314], ["Cu", "2d", "1/3", "2/3", 0.8827]], "relaxed_in": "r²SCAN", "starting_structure": "a guess, made by putting other elements into a known structure and scaling its cell"}, "ground_state": {"method": "r²SCAN", "program": "dft", "energy_above_hull_meV_per_atom": 83, "magnetic_order": "none"}, "notes_on_the_results": {"notes": ["The free electrons' plasma energy is 2.95 eV (2.7 across c and 3.5 along c). The plasmon is given for light polarised along c, where the crystal conducts best. That polarisation's ε₁ first rises through zero at 4.36 eV, but with an ε₂ of 6.0 that is too damped to count as a plasmon. The lowest zero that is sharp, or has little loss, is the plasmon at 11.58 eV.", "Up to 8 eV, the mean ε₂ of the transitions between bands has a local peak of 7.7 at 5.6 eV. For light polarised along c, the ε₂ of the transitions between bands is already over 1 at 0.3 eV, the lowest energy that is looked at, so no onset is given. A clear window, in which it stays under 1 just above the plasmon, is looked for only where the plasmon lies under 5 eV.", "At 633 nm, depending on the polarisation, it reflects 57% across c and 63% along c, a contrast of 7 points by the unrounded values.", "The absorption of a small sphere of it in water has no strong, clear peak between 0.5 and 5 eV, but rises to 62 μm² per μm³ by 5 eV. The sphere's plasmon needs ε₁ near −3.5 and a small ε₂.", "From 5.14 eV to 5.28 eV, ε₁ is negative for one polarisation and positive for another, and that is the widest of several such stretches. But to count as hyperbolic it has to be larger in size than ε₂ in both, and no such range is 0.05 eV wide. Within that stretch it comes nearest at 5.20 eV, where ε is −0.45 + 7.8i across c and 0.20 + 6.7i along c.", "The remaining notes are on the crystal's structure and ground state.", "The crystal's relaxation moved far from the starting structure."]}, "run_times": {"this_property": ["r²SCAN single point with independent-particle optics (12 atoms, 243 k-points, 212 bands, k·p interpolation between the k-points): 2.2 min on 4 vCPUs (AMD EPYC)."]}}